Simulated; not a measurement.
{"formula": "Li2V2(PO4)3", "space_group": "P2_1/c", "property": "relaxed structure and formation energy", "method": {"name": "r²SCAN+U (U = 1 eV on V)", "program": "dft", "known_error": "On oxides and halides with a U in our tests, it missed measured formation enthalpies by 0.03 eV per atom and volumes by 1% on average. Its competing phases and elements may have used any of our builds. Put on one zero, their energies agreed within 0.13 meV per atom in nine of ten, but about one magnetic run in fifty ended in another state."}, "notes": ["A learned potential took the relaxation's first steps, and DFT finished it. No distortion of lower symmetry was looked for, except any that an order of spins or orbitals brings, so the crystal may be unstable against one.", "The hull is built from a list of measured and predicted phases of these elements, in the same method. Most of those were relaxed by a learned potential and then loosely by DFT, which in a few left the potential's cell as it was.", "The energies of the metals with a U, and of O₂, F₂ and Cl₂, each have a shift that is fitted to measured formation enthalpies.", "A label such as Li1 counts that element's sites, in the structure's order.", "The formation energy is relative to bcc Li, V's fitted energy, black P (measured enthalpies usually start from red P or else from white P, which lies higher) and O₂'s fitted energy.", "Our list of phases has no other structure of this formula, so none was compared.", "In our tests on oxides, the gap in r²SCAN with a U missed measured ones by 0.5 eV on average, and was about as often too wide as too narrow.", "r²SCAN+U can choose the wrong magnetic order, or give one to a crystal that really has none."], "caution": "Some of these results are doubtful; see the notes after them.", "structure": {"cell": {"a": 8.539, "b": 8.655, "c": 14.607, "beta": 125.42}, "sites": [["Li", "4e", 0.0312, 0.2187, 0.319], ["Li", "4e", 0.4048, 0.2263, 0.1875], ["V", "4e", 0.1436, 0.5345, 0.3891], ["V", "4e", 0.3685, 0.534, 0.1145], ["P", "4e", 0.0404, 0.1059, 0.6474], ["P", "4e", 0.2496, 0.6035, 0.6457], ["P", "4e", 0.4622, 0.2483, 1.0005], ["O", "4e", 0.0059, 0.2323, 0.1766], ["O", "4e", 0.0654, 0.5125, 0.2356], ["O", "4e", 0.0815, 0.5998, 0.6567], ["O", "4e", 0.1287, 0.5488, 0.9656], ["O", "4e", 0.1747, 0.5597, 0.5238], ["O", "4e", 0.2272, 0.1088, 0.6552], ["O", "4e", 0.2675, 0.1635, 0.9205], ["O", "4e", 0.3344, 0.735, 0.1737], ["O", "4e", 0.3748, 0.6301, 0.4372], ["O", "4e", 0.401, 0.0176, 0.2229], ["O", "4e", 0.4493, 0.1703, 0.5882], ["O", "4e", 0.4854, 0.1417, 0.4287]], "relaxed_in": "r²SCAN+U (U = 1 eV on V)", "before_relaxation": {"source": "a calculated one from the Materials Project", "space_group": "P2_1/c", "cell": {"a": 8.601, "b": 8.709, "c": 14.822, "beta": 125.46}, "sites": [["Li", "4e", 0.0286, 0.2228, 0.3159], ["Li", "4e", 0.4043, 0.2221, 0.184], ["V", "4e", 0.1409, 0.536, 0.3871], ["V", "4e", 0.3667, 0.535, 0.1129], ["P", "4e", 0.0404, 0.1052, 0.6458], ["P", "4e", 0.2509, 0.6052, 0.6456], ["P", "4e", 0.4619, 0.2498, 0.9992], ["O", "4e", 0.0095, 0.2324, 0.1751], ["O", "4e", 0.0612, 0.5137, 0.2306], ["O", "4e", 0.0835, 0.5992, 0.6574], ["O", "4e", 0.1311, 0.5541, 0.9693], ["O", "4e", 0.1838, 0.5585, 0.5283], ["O", "4e", 0.2262, 0.1065, 0.6517], ["O", "4e", 0.2702, 0.1658, 0.9194], ["O", "4e", 0.3333, 0.7298, 0.174], ["O", "4e", 0.372, 0.636, 0.4341], ["O", "4e", 0.4071, 0.0117, 0.2277], ["O", "4e", 0.444, 0.1626, 0.5836], ["O", "4e", 0.4908, 0.1411, 0.4286]]}}, "values": {"formation_energy_eV_per_atom": -2.573, "energy_above_hull_meV_per_atom": 13, "band_gap_eV": 0.45, "gap_is_direct": true, "least_direct_gap_eV": 0.45, "density_g_per_cm3": 3.03, "volume_Å3_per_atom": 11.58, "magnetic_order": "ferromagnetic", "kind_of_order_is_decided_in_this_method": false, "net_moment_μB_per_formula_unit": 3.0, "dimensions_of_bonding": 3, "is_polar": false, "nearest_neighbours_Å": {"P–O": 1.51, "V–O": 1.84, "Li–O": 1.88}, "neighbours": {"Li1": "4 O at 1.93 to 1.98 Å [LiO₄, with angles of 81 to 143°]", "Li2": "4 O at 1.88 to 1.96 Å [LiO₄, with angles of 87 to 134°]", "V1": "6 O at 1.84 to 2.01 Å [VO₆ octahedron, angles 80 to 98°]", "V2": "6 O at 1.93 to 2.04 Å [VO₆ octahedron, angles 81 to 98°]", "P1, P2 and P3": "4 O at 1.51 to 1.56 Å", "O1, O2, O3, O6, O7, O8, O10 and O11": "1 P at 1.52 to 1.56 Å, 1 Li at 1.88 to 1.98 Å and 1 V at 1.92 to 2.04 Å", "O4, O5, O9 and O12": "1 P at 1.51 to 1.55 Å and 1 V at 1.84 to 1.94 Å (P–O–V 154 to 165°)"}, "shortest_distances_of_other_pairs_Å": {"Li–V": 2.82}, "lowest_mixture_of_other_formulas": [{"formula": "LiVP2O7", "space_group": "P2_1", "share_of_atoms": 0.579, "formation_energy_eV_per_atom": -2.587, "structure_is_from": "the Materials Project"}, {"formula": "LiVO(PO4)", "space_group": "Pnma", "share_of_atoms": 0.421, "formation_energy_eV_per_atom": -2.584, "structure_is_from": "the Materials Project"}], "energy_above_that_mixture_meV_per_atom": 13}, "notes_on_the_results": {"notes": ["Through its 4 O, each Li shares edges with 2 V, and corners with 4 P. Through its 6 O, each V shares edges with 2 Li, and corners with 6 P. Through their 4 O, P1 and P2 each share corners with 3 Li and 4 V. Through its 4 O, P3 shares corners with 2 Li and 4 V.", "The relaxed crystal is itself among the listed phases, one from the Materials Project, and the Materials Project or the COD lists a sample in its space group.", "The magnetic order is undecided, since the lowest states are too close to rank with confidence.", "Occupations of the d shells' natural orbitals, out of 1 for each spin, with U = 1 eV on V: V1, majority 0.99, 0.31, 0.29, 0.26, 0.25 and minority 0.27, 0.26, 0.17, 0.16, 0.10; V2, majority 0.98, 0.96, 0.24, 0.20, 0.15 and minority 0.20, 0.19, 0.10, 0.07, 0.06.", "The electrons with a U may settle in several states, and this is the lowest that a search found in this cell.", "The band gap is direct, at a point near k = (0.48, 0.4, 0). Both edges of the gap belong to the majority spin. The valence bands are as high at the zone-boundary point k = (0, 0.5, 0), to within 0.01 eV. The conduction bands are as low at a point near k = (0.38, 0.03, −0.42), to within 0.01 eV. Here k is in the reciprocal axes of the conventional cell."]}, "run_times": {"relaxation_and_ground_state": ["The learned potential PET-OMat, first guess at the structure, which DFT may not use (76 atoms): 23 s on 4 vCPUs (AMD EPYC).", "r²SCAN+U single point, 64 runs: from 15 s (76 atoms, 18 k-points, light settings) to 3.9 min (152 atoms, 32 k-points, spin-polarised) on 16 vCPUs (AMD EPYC), summing to 73 min.", "r²SCAN+U search for the lowest filling of the orbitals, 2 runs (76 atoms, 4 k-points, spin-polarised, light settings): 45 s to 6.8 min each on 16 vCPUs (AMD EPYC).", "r²SCAN+U relaxation, 7 runs (spin-polarised): from 94 s (76 atoms, 54 k-points, 2 steps) to 5.7 min (152 atoms, 12 k-points, 9 steps) on 16 vCPUs (AMD EPYC), summing to 22 min.", "r²SCAN+U single point with band energies, 2 runs (76 atoms, 64 k-points, spin-polarised): 2.5 min (bands at 51 k-points) and 2.9 min (bands at 79 k-points) on 16 vCPUs (AMD EPYC).", "Together these used 29 vCPU-hours."]}}